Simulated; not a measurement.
{"formula": "B2SeS2", "space_group": "I4_1md", "property": "relaxed structure and formation energy", "method": {"name": "r²SCAN", "program": "dft", "known_error": "On compounds other than oxides and halides in our tests, it missed measured formation enthalpies by 0.06 eV per atom and volumes by 1.6% on average. Its competing phases and elements may have used any of our builds. Put on one zero, their energies agreed within 0.13 meV per atom in nine of ten, but about one magnetic run in fifty ended in another state."}, "notes": ["A learned potential took the relaxation's first steps, and DFT finished it. No distortion of lower symmetry was looked for, except any that an order of spins or orbitals brings, so the crystal may be unstable against one.", "The hull is built from a list of measured and predicted phases of these elements, in the same method. Most of those were relaxed by a learned potential and then loosely by DFT, which in a few left the potential's cell as it was.", "Our list of phases has no other structure of this formula, so none was compared.", "The gap in r²SCAN is typically 20 to 30% too narrow, by our tests."], "values": {"formation_energy_eV_per_atom": -0.345, "energy_above_hull_meV_per_atom": 59, "cohesive_energy_eV_per_atom": 4.51, "band_gap_eV": 2.39, "gap_is_direct": true, "least_direct_gap_eV": 2.39, "density_g_per_cm3": 3.44, "volume_Å3_per_atom": 15.9, "magnetic_order": "none", "dimensions_of_bonding": 3, "is_polar": true, "nearest_neighbours_Å": {"B–S": 1.92, "B–Se": 2.03}, "neighbours": {"B": "3 S (1 at 1.92 and 2 at 1.97 Å) and 1 Se at 2.03 Å", "Se": "2 B at 2.03 Å (110° apart)", "S": "3 B (1 at 1.92 and 2 at 1.97 Å)"}, "lowest_mixture_of_other_formulas": [{"formula": "B2S3", "space_group": "Cm", "share_of_atoms": 0.5, "formation_energy_eV_per_atom": -0.5, "structure_is_from": "our own calculations"}, {"formula": "BSe2", "space_group": "P2_1/c", "share_of_atoms": 0.3, "formation_energy_eV_per_atom": -0.194, "structure_is_from": "the Materials Project"}, {"formula": "BS", "space_group": "C2/m", "share_of_atoms": 0.2, "formation_energy_eV_per_atom": -0.479, "structure_is_from": "our own calculations"}], "energy_above_that_mixture_meV_per_atom": 59}, "structure": {"cell": {"a": 6.008, "c": 8.811}, "sites": [["B", "8b", 0, 0.2235, 0], ["Se", "4a", 0, 0, 0.6168], ["S", "8b", 0, 0.2641, 0.2163]], "relaxed_in": "r²SCAN", "before_relaxation": {"source": "a calculated one from the Alexandria database", "space_group": "I4_1md", "cell": {"a": 6.026, "c": 8.832}, "sites": [["B", "8b", 0, 0.2232, 0], ["Se", "4a", 0, 0, 0.616], ["S", "8b", 0, 0.2642, 0.2164]]}}, "notes_on_the_results": {"notes": ["Through its 1 Se and 3 S, B shares an edge with 1 B, and corners with 5 B (B–S/Se–B 104 to 110°).", "The formation energy is relative to α-rhombohedral B, trigonal Se and orthorhombic S₈.", "No moments survive from a start with parallel spins.", "The band gap is direct, at Γ."]}, "run_times": {"relaxation_and_ground_state": ["The learned potential PET-MAD, first guess at the structure, which DFT may not use (10 atoms): 14 s on 4 vCPUs (Intel Xeon).", "r²SCAN single point, 2 runs (10 atoms): 11 s (75 k-points, spin-polarised) and 11 s (6×6×6 k-mesh) on 4 vCPUs (AMD EPYC).", "r²SCAN relaxation (10 atoms, 75 k-points, 6 steps): 10 s on 4 vCPUs (AMD EPYC).", "r²SCAN single point with band energies, 2 runs (10 atoms, 75 k-points): 9 s (bands at 3 k-points) and 15 s (bands at 59 k-points) on 4 vCPUs (AMD EPYC).", "Together these used 4.7 vCPU-minutes."]}}